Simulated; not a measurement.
{"formula": "LiCuP2O6", "space_group": "C2/c", "property": "effective masses", "method": {"name": "r²SCAN without spin–orbit coupling or phonons, as the bare bands' conductivity masses, averaged over each edge's carriers at 300 K", "program": "The DFT code and BoltzTraP2 26.3.1", "known_error": "We have no test on bands as narrow as its holes', whose masses depend strongly on the functional, and whose real carriers often hop as small polarons, while in our tests the electrons' masses of 12 semiconductors were 8% off HSE06's."}, "notes": ["A carrier's mass is the harmonic mean over directions.", "The distance to the next band is the least at one k-point, among the states within 0.1 eV of the edge.", "A density-of-states mass gives the effective density of states at 300 K, and can lie under the conductivity mass where a band isn't parabolic.", "Coordinates of k are in the reciprocal axes of the conventional cell.", "The remaining notes are on the crystal's structure and ground state.", "r²SCAN binds monovalent Cu in oxides too weakly against divalent Cu and the metal, by about 0.1 eV for each Cu atom in our test against measurement. So it makes Cu₂O unstable against CuO and Cu, though the real one is stable.", "r²SCAN puts Cu's and Ag's filled d levels too high, so such a compound's gap is typically 0.8 to 1.5 eV too narrow, and can close."], "caution": "The crystal's structure or ground state is in some doubt; see the notes after the results.", "structure": {"cell": {"a": 10.274, "b": 10.638, "c": 4.702, "beta": 111.28}, "sites": [["Li", "4e", 0, 0.2301, 0.25], ["Cu", "4e", 0, 0.9023, 0.25], ["P", "8f", 0.2134, 0.4143, 0.7431], ["O", "8f", 0.1213, 0.3081, 0.6009], ["O", "8f", 0.1304, 0.1061, 0.1516], ["O", "8f", 0.1748, 0.4646, 0.0228]], "relaxed_in": "r²SCAN", "starting_structure": "a calculated one from the Materials Project"}, "values": {"electron_mass_mₑ": 0.71, "electron_masses_by_direction_mₑ": {"at 29° from the normal to the ab plane": 0.59, "along b": 0.79, "at 9° from [10−1]": 0.8}, "electron_density_of_states_mass_mₑ": 0.71, "effective_density_of_conduction_states_at_300_K_per_cm3": 1.5e+19, "conduction_bottom_at": "Γ", "distance_to_the_next_conduction_band_eV": 2.22, "hole_mass_mₑ": 5.1, "hole_masses_by_direction_mₑ": {"along c": 4.1, "along b": 5.7, "normal to the bc plane": 6.0}, "hole_density_of_states_mass_mₑ": 4.3, "effective_density_of_valence_states_at_300_K_per_cm3": 2.3e+20, "valence_top_at": "zone-boundary point k = (0, 1, 0)", "distance_to_the_next_valence_band_eV": 0.43}, "ground_state": {"method": "r²SCAN", "program": "dft", "energy_above_hull_meV_per_atom": 69, "magnetic_order": "none"}, "notes_on_the_results": {"notes": ["The remaining notes are on the crystal's structure and ground state.", "Learned potentials relaxed some other structures of this formula and put them higher, and DFT didn't calculate them, so one may still be lower."]}, "run_times": {"this_property": ["r²SCAN single point with band energies, 5 runs (20 atoms, 36 k-points): from 10 s (bands at 74 k-points) to 37 s (bands at 320 k-points) on 16 vCPUs (Intel Xeon), summing to 1.8 min.", "BoltzTraP2, band interpolation and Boltzmann transport (20 atoms, 3 bands, 427 irreducible k-points): 4 s on 4 vCPUs (AMD EPYC).", "Together these used 30 vCPU-minutes."]}}